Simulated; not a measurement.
{"formula": "Sr5AgO6", "space_group": "C2/m", "property": "effective masses", "method": {"name": "r²SCAN without spin–orbit coupling or phonons, as the bare bands' conductivity masses, averaged over each edge's carriers at 300 K", "program": "The DFT code and BoltzTraP2 26.3.1"}, "notes": ["A carrier's mass is the harmonic mean over directions.", "The distance to the next band is the least at one k-point, among the states within 0.1 eV of the edge.", "The moments are held in their order, which a real crystal may have lost at 300 K. Another order, even of nearly the same energy, can halve or double a heavy mass.", "Values are capped at 50 mₑ. A heavier mass is only rough, and the interpolation's noise can make it far too light.", "The remaining notes are on the crystal's structure and ground state.", "r²SCAN can choose the wrong magnetic order, or give one to a crystal that really has none."], "caution": "Some of these results are doubtful; see the notes after them.", "structure": {"cell": {"a": 6.353, "b": 10.61, "c": 6.352, "beta": 112.22}, "sites": [["Ag", "2a", 0, 0, 0], ["Sr", "2d", 0, 0.5, 0.5], ["Sr", "4g", 0, 0.3361, 0], ["Sr", "4h", 0, 0.1616, 0.5], ["O", "4i", 0.2633, 0, 0.7289], ["O", "8j", 0.2371, 0.1623, 0.2406]], "relaxed_in": "r²SCAN", "starting_structure": "a calculated one from the Alexandria database"}, "values": {"electron_mass_mₑ": "over 50", "electron_masses_by_direction_mₑ": {"along b": "over 50", "at 7° from the normal to the bc plane": "over 50", "at 7° from c": "over 50"}, "electron_density_of_states_mass_mₑ": 26, "effective_density_of_conduction_states_at_300_K_per_cm3": 3.3e+21, "distance_to_the_next_conduction_band_of_its_spin_eV": 2.63, "hole_mass_mₑ": 1.9, "hole_masses_by_direction_mₑ": {"along [10−1]": 0.64, "along [101]": 39, "along b": 48}, "hole_density_of_states_mass_mₑ": 9.6, "effective_density_of_valence_states_at_300_K_per_cm3": 7.5e+20, "distance_to_the_next_valence_band_of_its_spin_eV": 0.13}, "ground_state": {"method": "r²SCAN", "program": "dft", "energy_above_hull_meV_per_atom": 78, "magnetic_order": "antiferromagnetic", "kind_of_order_is_decided_in_this_method": false}, "notes_on_the_results": {"notes": ["Electrons: 160 mₑ along b, 180 at 7° from the normal to the bc plane and 640 at 7° from c, with a harmonic mean of 220. Their density-of-states mass, with all bands and valleys, is 25.6 mₑ. At the edge's own wavevector, the next band of its spin lies 3.79 eV higher. Among the states within 0.1 eV of the edge, that vertical distance falls to about 2.63 eV.", "The gap of these bands, 0.60 eV, is well under HSE06's, 1.50, so their edges may be other states than the real ones, or have other shapes.", "The magnetic cell is twice as large as the crystal's primitive cell. That folds the bands, so the next band can be the same one, brought from another wavevector.", "The interpolation failed our checks on a uniform k-mesh of 147 points, so these masses are from one of 400, with any finer points near the band edges.", "The remaining notes are on the crystal's structure and ground state.", "The magnetic order is undecided, since the lowest states are too close to rank with confidence.", "The gap depends on the order: in r²SCAN and on the same k-points, another state, with a net moment of 1.0 μB per formula unit, has a gap that is 0.14 eV narrower.", "Without a U, the gap in r²SCAN of a compound with moments on an open d shell can be several times too narrow."], "on_the_method": {"known_error": "We have no test on magnets or on bands as narrow as its electrons', whose masses depend strongly on the functional, and whose real carriers often hop as small polarons."}}, "run_times": {"this_property": ["r²SCAN single point with band energies, 14 runs (24 atoms, 108 k-points, spin-polarised): from 17 s (bands at 1 k-point) to 1.7 min (bands at 320 k-points) on 16 vCPUs (AMD EPYC), summing to 13 min.", "BoltzTraP2, band interpolation and Boltzmann transport, 2 runs (24 atoms, 8 bands): 6 s (567 irreducible k-points) and 31 s (1,612 irreducible k-points) on 4 vCPUs (Intel Xeon).", "Together these used 3.6 vCPU-hours."]}}